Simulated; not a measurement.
{"formula": "CaAu2GaGe", "space_group": "P4/nmm", "property": "relaxed structure and formation energy", "method": {"name": "r²SCAN", "program": "our DFT code", "known_error": "On alloys and other crystals with few anions or none in our tests, it missed measured formation enthalpies by 0.05 eV per atom and volumes by 1.5% on average. Its competing phases and elements may have used any of our builds. Put on one zero, their energies agreed within 0.13 meV per atom in nine of ten, but about one magnetic run in fifty ended in another state."}, "notes": ["A learned potential took the relaxation's first steps, and DFT finished it. No distortion of lower symmetry was looked for, except any that an order of spins or orbitals brings, so the crystal may be unstable against one.", "The values with spin–orbit coupling rest on a further run, with no atom moved. All the others leave it out. In our tests on six compounds, our DFT code and VASP differed by 0.01 eV per atom on average in the coupling's effect on the formation energy.", "The hull is built from a list of measured and predicted phases of these elements, in the same method. Most of those were relaxed by a learned potential and then loosely by DFT, which in a few left the potential's cell as it was.", "In our tests the cohesive energies of 22 transition metals missed by 0.4 eV per atom on average, and a compound carries its elements' errors in proportion.", "The states at the Fermi level are averaged over about 0.1 eV.", "A label such as Au1 counts that element's sites, in the structure's order.", "The formation energy is relative to fcc Ca, fcc Au, α-Ga and diamond Ge.", "Our list of phases has no other structure of this formula, so none was compared."], "structure": {"origin_choice": 2, "cell": {"a": 4.331, "c": 10.802}, "sites": [["Ca", "2c", 0.25, 0.25, 0.2432], ["Au", "2a", 0.75, 0.25, 0], ["Au", "2c", 0.25, 0.25, 0.6327], ["Ga", "2b", 0.75, 0.25, 0.5], ["Ge", "2c", 0.25, 0.25, 0.8635]], "relaxed_in": "r²SCAN", "before_relaxation": {"source": "a calculated one from the Open Quantum Materials Database", "space_group": "P4/nmm", "origin_choice": 2, "cell": {"a": 4.385, "c": 10.899}, "sites": [["Ca", "2c", 0.25, 0.25, 0.2422], ["Au", "2a", 0.75, 0.25, 0], ["Au", "2c", 0.25, 0.25, 0.6339], ["Ga", "2b", 0.75, 0.25, 0.5], ["Ge", "2c", 0.25, 0.25, 0.8648]]}}, "values": {"formation_energy_eV_per_atom": -0.544, "energy_above_hull_meV_per_atom": 20, "cohesive_energy_eV_per_atom": 3.67, "band_gap_eV": 0.0, "states_at_fermi_level_per_eV_per_atom": 0.41, "unenhanced_sommerfeld_coefficient_mJ_per_K2_per_mol_of_atoms": 0.96, "density_g_per_cm3": 9.45, "volume_Å3_per_atom": 20.26, "magnetic_order": "none", "formation_energy_with_spin_orbit_eV_per_atom": -0.566, "band_gap_with_spin_orbit_eV": 0.0, "states_at_fermi_level_with_spin_orbit_per_eV_per_atom": 0.41, "dimensions_of_bonding": 3, "is_polar": false, "nearest_neighbours_Å": {"Au–Ge": 2.49, "Au–Ga": 2.6, "Ca–Ge": 3.27}, "neighbours": {"Ca": "4 Ge at 3.27 Å, 8 Au (4 at 3.34 and 4 at 3.40 Å) and 4 Ga at 3.52 Å", "Au1": "4 Ge at 2.62 Å, 4 Au at 3.06 Å and 4 Ca at 3.40 Å", "Au2": "1 Ge at 2.49 Å, 4 Ga at 2.60 Å and 4 Ca at 3.34 Å", "Ga": "4 Au at 2.60 Å, 4 Ga at 3.06 Å and 4 Ca at 3.52 Å [distorted cuboctahedron]", "Ge": "5 Au (1 at 2.49 and 4 at 2.62 Å) and 4 Ca at 3.27 Å"}, "lowest_mixture_of_other_formulas": [{"formula": "CaAuGe", "space_group": "Pnma", "share_of_atoms": 0.4, "formation_energy_eV_per_atom": -0.788, "structure_is_from": "the Materials Project"}, {"formula": "CaAu3Ga", "space_group": "Pa-3", "share_of_atoms": 0.333, "formation_energy_eV_per_atom": -0.614, "structure_is_from": "the Materials Project"}, {"formula": "AuGa2", "space_group": "Fm-3m", "share_of_atoms": 0.2, "formation_energy_eV_per_atom": -0.225, "structure_is_from": "the Materials Project"}, {"formula": "Ge", "share_of_atoms": 0.067}], "energy_above_that_mixture_meV_per_atom": 20}, "notes_on_the_results": {"notes": ["No lower state came from starting with parallel spins."]}, "run_times": {"relaxation_and_ground_state": ["The learned potential PET-MAD, first guess at the structure, which DFT may not use (10 atoms): 10 s on 4 vCPUs (AMD EPYC).", "Our DFT code, r²SCAN single point, 5 runs (10 atoms): from 9 s (192 k-points, light settings) to 17 s (432 k-points) on 4 vCPUs (AMD EPYC), summing to 71 s.", "Our DFT code, r²SCAN relaxation, 2 runs (10 atoms, 5 steps): 10 s (196 k-points) and 11 s (432 k-points) on 16 vCPUs (AMD EPYC).", "Our DFT code, r²SCAN single point with band energies (10 atoms, 256 k-points, bands at 121 k-points): 16 s on 16 vCPUs (AMD EPYC).", "Our DFT code, r²SCAN single point with density of states (10 atoms, 147 k-points, 1,176-point k-mesh for the density of states): 9 s on 16 vCPUs (AMD EPYC).", "Our DFT code, r²SCAN+SOC single point with density of states (10 atoms, 147 k-points, 1,176-point k-mesh for the density of states): 34 s on 16 vCPUs (AMD EPYC).", "Together these used 27 vCPU-minutes."]}}